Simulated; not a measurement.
{"formula": "SrPd6Sb4", "space_group": "P-6m2", "property": "relaxed structure and formation energy", "method": {"name": "r²SCAN", "program": "dft", "known_error": "On compounds other than oxides and halides in our tests, it missed measured formation enthalpies by 0.06 eV per atom and volumes by 1.6% on average. Its competing phases and elements may have used any of our builds. Put on one zero, their energies agreed within 0.13 meV per atom in nine of ten, but about one magnetic run in fifty ended in another state."}, "notes": ["A learned potential took the relaxation's first steps, and DFT finished it. No distortion of lower symmetry was looked for, except any that an order of spins or orbitals brings, so the crystal may be unstable against one.", "The values with spin–orbit coupling rest on a further run, with no atom moved. All the others leave it out.", "The hull is built from a list of measured and predicted phases of these elements, in the same method. Most of those were relaxed by a learned potential and then loosely by DFT, which in a few left the potential's cell as it was.", "In our tests the cohesive energies of 22 transition metals missed by 0.4 eV per atom on average, and a compound carries its elements' errors in proportion.", "The states at the Fermi level are averaged over about 0.1 eV.", "A label such as Pd1 counts that element's sites, in the structure's order.", "The formation energy is relative to fcc Sr (ferromagnetic in r²SCAN, unlike the real metal; the moments lower that metal by about 8 meV per Sr atom), fcc Pd (ferromagnetic in r²SCAN, unlike the real metal; the moments lower that metal by about 10 meV per Pd atom) and rhombohedral Sb.", "Our list of phases has no other structure of this formula, so none was compared."], "structure": {"cell": {"a": 7.706, "c": 4.257}, "sites": [["Sr", "1a", 0, 0, 0], ["Pd", "3j", 0.5399, 0.4601, 0], ["Pd", "3k", 0.2049, 0.7951, 0.5], ["Sb", "1c", "1/3", "2/3", 0], ["Sb", "3k", 0.81, 0.19, 0.5]], "relaxed_in": "r²SCAN", "before_relaxation": {"source": "a calculated one from the Alexandria database", "space_group": "P-6m2", "cell": {"a": 7.761, "c": 4.284}, "sites": [["Sr", "1a", 0, 0, 0], ["Pd", "3j", 0.539, 0.461, 0], ["Pd", "3k", 0.2043, 0.7957, 0.5], ["Sb", "1c", "1/3", "2/3", 0], ["Sb", "3k", 0.8098, 0.1902, 0.5]]}}, "values": {"formation_energy_eV_per_atom": -0.581, "energy_above_hull_meV_per_atom": 39, "cohesive_energy_eV_per_atom": 3.91, "band_gap_eV": 0.0, "states_at_fermi_level_per_eV_per_atom": 0.4, "unenhanced_sommerfeld_coefficient_mJ_per_K2_per_mol_of_atoms": 0.94, "density_g_per_cm3": 9.2, "volume_Å3_per_atom": 19.91, "magnetic_order": "none", "formation_energy_with_spin_orbit_eV_per_atom": -0.574, "band_gap_with_spin_orbit_eV": 0.0, "states_at_fermi_level_with_spin_orbit_per_eV_per_atom": 0.4, "dimensions_of_bonding": 3, "is_polar": false, "nearest_neighbours_Å": {"Pd–Sb": 2.64, "Sr–Sb": 3.31}, "neighbours": {"Sr": "6 Sb at 3.31 Å and 6 Pd at 3.47 Å", "Pd1": "5 Sb (1 at 2.76 and 4 at 2.80 Å) and 6 Pd (2 at 2.93 and 4 at 3.22 Å)", "Pd2": "4 Sb (2 at 2.64 and 2 at 2.73 Å), 6 Pd (2 at 2.97 and 4 at 3.22 Å) and 2 Sr at 3.47 Å", "Sb1": "9 Pd (6 at 2.73 and 3 at 2.76 Å) [tricapped trigonal prism]", "Sb2": "6 Pd (2 at 2.64 and 4 at 2.80 Å), 2 Sr at 3.31 Å and 2 Sb at 3.31 Å"}, "lowest_mixture_of_other_formulas": [{"formula": "Sr2Pd12Sb7", "space_group": "P-6", "share_of_atoms": 0.764, "formation_energy_eV_per_atom": -0.632, "structure_is_by_analogy": true}, {"formula": "PdSb", "space_group": "P6_3/mmc", "share_of_atoms": 0.145, "formation_energy_eV_per_atom": -0.429, "structure_is_from": "the Materials Project"}, {"formula": "SrPd2Sb2", "space_group": "P4/nmm", "share_of_atoms": 0.091, "formation_energy_eV_per_atom": -0.828, "structure_is_from": "the Materials Project"}], "energy_above_that_mixture_meV_per_atom": 39}, "notes_on_the_results": {"notes": ["The relaxed crystal is itself among the listed phases, one from Alexandria.", "No lower state came from starting with parallel spins."]}, "run_times": {"relaxation_and_ground_state": ["The learned potential PET-MAD, first guess at the structure, which DFT may not use (11 atoms): 8 s on 4 vCPUs (AMD EPYC).", "r²SCAN single point, 5 runs (11 atoms): from 13 s (200 k-points, light settings) to 34 s (588 k-points) on 4 vCPUs (AMD EPYC), summing to 2.0 min.", "r²SCAN relaxation, 2 runs (11 atoms): 11 s (225 k-points, 5 steps) and 18 s (588 k-points, 4 steps) on 16 vCPUs (AMD EPYC).", "r²SCAN single point with band energies (11 atoms, 225 k-points, bands at 120 k-points): 21 s on 16 vCPUs (AMD EPYC).", "r²SCAN single point with density of states (11 atoms, 112 k-points, 896-point k-mesh for the density of states): 30 s on 4 vCPUs (AMD EPYC).", "r²SCAN+SOC single point with density of states (11 atoms, 112 k-points, 896-point k-mesh for the density of states): 32 s on 16 vCPUs (AMD EPYC).", "Together these used 32 vCPU-minutes."]}}